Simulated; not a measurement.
{"film": "amorphous In–Si–Zn oxide (In:Si:Zn = 3:1:2)", "defect": "one added H", "series": "Added H atoms in amorphous In–Si–Zn oxide (In:Si:Zn = 3:1:2), from site to site", "method": "Plane-wave PAW DFT in our DFT code, at the one k-point (¼, ¼, ¼) and at the film's own fixed lattice. r²SCAN found the structures, with the middle of a smooth cutoff at 330 eV in the searches and then at 540 eV. HSE06, DD-PBE0 and HISS are single points at those structures, at 510 eV. DD-PBE0 has 1/ε∞ = 0.282 of exact exchange, by the film's calculated ε∞, and HISS is a double range-separated hybrid. An even number of electrons was relaxed without spin, and then tested for a lower magnetic state in r²SCAN, but in the hybrids only at saddles with a narrow gap. \"HSE06, relaxed\" is no single point, but has each structure converged again in HSE06. At each charge DFT relaxed starting structures about the site, and for a full shell that stayed there a learned potential proposed more. The lowest form at the site was taken, which needn't be the lowest in the cell. Where hops were searched, it then settled, step by step, into any lower minimum that it reaches with its electrons kept, either over less than 0.2 eV or, if that minimum is no hop away, by a way no higher than its lowest hop. Values are for the settled form unless they say otherwise. H was searched throughout one sphere, of radius 3.5 Å about an O, so its forms lie at different places. At +1 it's a hydroxyl. At −1 it was searched as H⁻ on metal, and separately as a hydroxyl beside two electrons that metals trap within 4.2 Å of the H, and a level takes the lower of those in each method unless it says otherwise. That second search mostly began by drawing two metals together as the O between them made way, or by making room for a lone pair on any Sn, Sb or Ge. It had no learned potential, hops or settling, so how fast its form arises is unknown, and charge 0 wasn't started from it. A hop moves an O or H by over 1.5 Å to another site, or changes what an H is bonded to. It keeps any trapped electrons at every minimum and saddle on its way, and in r²SCAN has a barrier back of at least 0.15 eV. Its barrier is r²SCAN's highest saddle over the start, with no zero-point energy or correction for images. Where it has several, those within 0.1 eV of that one were tested too, and some lower ones, as where its prefactor is large. Its rate adds the waiting time over any of them that lengthens the wait by a quarter or more in some method. An untested one may still be the slowest. A rate is along that one way, and counts no time in any minimum but the start. A hop's end may fall further. A single hop may be undone, so these aren't the activation energies of diffusion. Climbing-image nudged elastic bands (NEBs) ran towards the likeliest neighbouring minima. A saddle was sought at each hump, and any that converged was relaxed down both sides, until saddles, or NEBs with no hump, joined the two ends, or a few rounds had run. The lowest hops found are given, with each sort of end in turn. Rates are from harmonic transition-state theory with quantum modes and no thermal expansion, times Skodje and Truhlar's tunnelling factor for a parabolic barrier. A prefactor is one saddle's rate divided by exp(−barrier/kT), so it includes the zero-point energy, which the barrier leaves out. Every method's rate has r²SCAN's prefactor, in which any other mode within 15 cm⁻¹ of zero counts as 15. The modes are the whole cell's, at the lower cutoff. Structures and charges are r²SCAN's. A metal counts as bonded to O and to H within 2.65 and 2.45 Å for In, 2.15 and 1.95 Å for Si and 2.5 and 2.25 Å for Zn. A bond to O is broken or made if it passes that by 0.15 Å on both sides. Coordinates are in Å from the O, the vacant site, the H or the middle of two H.", "film's_making": "The film is modelled by 6 cubic and periodic cells of 145 atoms, with no surface and no hydrogen of their own. They're fully oxidised (In at +3, Si at +4, Zn at +2), so no cation dopes them, and they have no carriers. A learned potential cooled each from a melt, at 30 K/ps from 1,900 to 700 K, at no pressure. Its cations began mixed at random, and cells so small can't show whether they would separate. r²SCAN relaxed the cells to zero pressure, though a cube keeps a shear stress, mostly of 1 to 2 GPa, and aged them: it put a vacancy (neutral, and +2) or a proton at each O, or a hydride beside each metal atom, relaxed, undid that and relaxed again, and kept forms that were over 0.04 eV lower with no O–O or metal–metal bond. A wider search can still find lower ones. A sputtered or ALD film isn't made so, and its structure may differ.", "known_errors": "A random sample of defects was repeated, across some tens of amorphous oxides of In or Sn with various other cations. At the same structures, 55 r²SCAN barriers differed in VASP by 0.04 eV (root mean square; 5% of their mean). Against the RPA at the same structures, 227 barriers differed by 14% of their mean in r²SCAN, 8% in HSE06, 7% in DD-PBE0 and 18% in HISS (root mean squares). On average r²SCAN's were 7% lower, and HISS's 7% higher. The following tests are of the same methods in amorphous In–Ga–Zn oxides, and not in this film. At 34 sites r²SCAN's search was repeated with twice the effort and another seed. Of their 50 lowest barriers, 37 stayed within 0.05 eV. The rest moved by a median of 24%, and three several-fold, mostly as the defect began in another form. At the full cutoff and with opposite finite differences, 12 hops' r²SCAN prefactors moved by 0.08 of a decade (root mean square; 20%), but the harmonic approximation itself wasn't tested. Converged again in cells eight times as large, in r²SCAN at the lower cutoff, 61 barriers moved by 0.10 eV (root mean square; 12% of their mean), and most where the defect rearranges the film widely. Nine more had saddles whose filled level lay over r²SCAN's conduction edge or within 0.3 eV of it, and at least four of those ionised. Even with their electrons kept at the defect, the nine fell by 25% on average (17% in HSE06 at those structures), and two by over 75%. ", "lab_check": "Nothing that this method gives for defects in this film has been checked against measurements. Against six measured amorphous oxides with Sn or Mg, HSE06's gaps were on average 31% too narrow, and HISS's and DD-PBE0's 12 and 15% off (root mean squares). What follows is of the same method in oxides of In, Ga and Zn alone. We found no measurement of single hops in a film, or of H⁻'s, so only H⁺'s long-range diffusion was tested. For H⁺ in crystalline In₂O₃, HSE06's diffusivity at 450 °C was 6 times the measured one, within our bar of 30 times, but its activation energy was 44% (0.21 eV) too high, which misses our bar of 25%. In amorphous InGaZnO₄, HSE06's diffusivity (a geometric mean of eight cells) was off from four measured ones by a factor of 12 (from the logarithms' root mean square), within the bar of 30, being about 12 times too low at 100 °C and 19 times too high at 400. Its activation energy was 54% (0.44 eV) over the slope through those four, which misses the bar of 25%, and the other methods' were 46 to 68% over. The search was widened after the first comparison, in which HSE06 had a factor of 14 and 61%. The four are from one study, by way of a later paper's figure, of films rich in H whose ratio we took to be 1:1:1, and don't lie on one line: deuterium's slope up to 200 °C is 0.89 eV, and H's from 300 °C is 1.29. In crystalline ZnO, where we set no bar as measured slopes disagree, HSE06's diffusivity at 300 °C was about 85 times two measured ones, which traps may lower. Models of films' anneals and transistors' drift that were built on like calculations have missed their tests against measurements.", "cell": {"atoms": "In30 Si10 Zn20 O85", "side_Å": 12.19, "film's_density_g/cm³": 5.81}, "site": "cell 4, site 118, an O that was chosen at random, apart from its cell's others", "charges": [{"charge": "+1", "start": {"hydrogen_is": "a hydroxyl", "hydrogen": [{"nearest_O_Å": 0.993, "next_O_Å": 1.77, "between_those_O_Å": 2.75, "nearest_O's_metals": "Si at 1.69 Å (4 O), In at 2.54 Å (6 O), In at 2.61 Å (5 O)", "Bader_charge_e": 0.64}]}, "search": "16 relaxations at neighbouring places, 21 NEBs and 28 saddles", "hops": [{"hop": "the proton moves to another O", "saddles_on_the_way": 1, "H_moves_Å": [2.81], "film's_change": {"furthest_move": "Zn by 0.77 Å", "move_over_0.5_Å": "1 Zn", "bonds_broken": "2 Zn–O", "bonds_made": "1 Zn–O"}, "saddle": {"its_unstable_mode_moves_most": "H", "hydrogen": [{"nearest_O_Å": 1.203, "next_O_Å": 1.23, "between_those_O_Å": 2.42, "nearest_O's_metals": "Si at 1.65 Å (4 O), In at 2.32 Å (6 O)", "Bader_charge_e": 0.62}], "atoms_within_3.5_Å_of_the_moving_H_xyz": "H 0.00 0.00 0.00; O -0.08 1.20 0.00; O 0.11 -1.20 -0.26; Si 1.46 1.78 0.10; In -0.73 -0.69 -2.12; Zn -0.59 -1.95 1.45; Zn 2.25 -1.26 -0.29; O 2.56 0.62 0.25; O -0.97 -0.40 2.62; O 0.02 0.99 -2.99; In -0.61 2.64 -1.74; O 2.05 -2.02 1.60; O -2.74 -0.43 -1.80; O 1.61 2.61 -1.27", "imaginary_wavenumber_cm⁻¹": 703}, "end": {"hydrogen_is": "a hydroxyl", "hydrogen": [{"nearest_O_Å": 0.982, "next_O_Å": 1.76, "between_those_O_Å": 2.69, "nearest_O's_metals": "Zn at 1.99 Å (4 O), In at 2.17 Å (5 O), In at 2.41 Å (7 O)", "Bader_charge_e": 0.6}]}, "end_over_the_start_eV": {"r²SCAN": 0.0, "HSE06": 0.02, "DD-PBE0": 0.01, "HISS": -0.04, "HSE06, relaxed": 0.03}, "barrier_eV": {"r²SCAN": 0.53, "HSE06": 0.51, "DD-PBE0": 0.52, "HISS": 0.55, "HSE06, relaxed": 0.51}, "barrier's_range_across_methods": {"eV": 0.04, "percent_of_their_mean": 8}, "zero-point_change_eV": -0.1, "rates": {"100 °C": {"prefactor_THz": 190.0, "log10_of_the_rate_per_second": {"r²SCAN": 7.1, "HSE06": 7.3, "DD-PBE0": 7.2, "HISS": 6.8, "HSE06, relaxed": 7.3}, "range_in_decades": 0.5, "H's_rate_over_D's": 3.7}, "250 °C": {"prefactor_THz": 69.0, "log10_of_the_rate_per_second": {"r²SCAN": 8.7, "HSE06": 8.9, "DD-PBE0": 8.8, "HISS": 8.5, "HSE06, relaxed": 8.9}, "range_in_decades": 0.4, "H's_rate_over_D's": 2.5}, "400 °C": {"prefactor_THz": 41.0, "log10_of_the_rate_per_second": {"r²SCAN": 9.6, "HSE06": 9.8, "DD-PBE0": 9.7, "HISS": 9.5, "HSE06, relaxed": 9.8}, "range_in_decades": 0.3, "H's_rate_over_D's": 2.1}}}, {"hop": "the proton moves to another O", "saddles_on_the_way": 3, "at_the_highest": "H turns on its O", "H_moves_Å": [2.66], "film's_change": {"furthest_move": "Zn by 0.88 Å", "move_over_0.5_Å": "2 Zn", "bonds_broken": "2 Zn–O", "bonds_made": "1 Zn–O"}, "saddle": {"its_unstable_mode_moves_most": "H", "hydrogen": [{"nearest_O_Å": 0.981, "next_O_Å": 1.8, "between_those_O_Å": 2.63, "nearest_O's_metals": "Si at 1.65 Å (4 O), Zn at 2.13 Å (5 O)", "Bader_charge_e": 0.6}], "atoms_within_3.5_Å_of_the_moving_H_xyz": "H 0.00 0.00 0.00; O 0.86 0.10 0.45; O -1.05 -1.30 -0.70; Zn 1.13 -1.65 -0.72; Si 0.82 1.31 1.57; Zn -2.23 0.15 0.07; O 0.23 2.67 0.89; O -0.04 0.92 2.88; O 1.26 1.60 -2.32; O -2.43 1.71 1.06; O -2.66 -1.04 1.69; O 1.78 -1.30 -2.50; O 2.33 1.69 1.97", "imaginary_wavenumber_cm⁻¹": 204}, "end": {"hydrogen_is": "a hydroxyl", "hydrogen": [{"nearest_O_Å": 1.003, "next_O_Å": 1.62, "between_those_O_Å": 2.61, "nearest_O's_metals": "Zn at 1.96 Å (4 O), In at 2.20 Å (6 O), In at 2.37 Å (6 O)", "Bader_charge_e": 0.63}]}, "end_over_the_start_eV": {"r²SCAN": 0.55, "HSE06": 0.62, "DD-PBE0": 0.63, "HISS": 0.68, "HSE06, relaxed": 0.62}, "barrier_eV": {"r²SCAN": 0.83, "HSE06": 0.9, "DD-PBE0": 0.91, "HISS": 0.99, "HSE06, relaxed": 0.91}, "barrier's_range_across_methods": {"eV": 0.17, "percent_of_their_mean": 18}, "zero-point_change_eV": -0.03, "other_saddles_that_slow_it": [{"over_r²SCAN's_highest_eV": {"r²SCAN": -0.07, "HSE06": -0.05, "DD-PBE0": -0.04, "HISS": -0.02}, "imaginary_wavenumber_cm⁻¹": 464, "zero-point_change_eV": -0.12, "prefactor_THz": {"100 °C": 160.0, "250 °C": 60.0, "400 °C": 37.0}}], "rates": {"100 °C": {"prefactor_THz": 15.0, "log10_of_the_rate_per_second": {"r²SCAN": 2.0, "HSE06": 1.0, "DD-PBE0": 0.8, "HISS": -0.2, "HSE06, relaxed": 0.9}, "range_in_decades": 2.3, "H's_rate_over_D's": 1.3}, "250 °C": {"prefactor_THz": 14.0, "log10_of_the_rate_per_second": {"r²SCAN": 5.2, "HSE06": 4.4, "DD-PBE0": 4.3, "HISS": 3.5, "HSE06, relaxed": 4.3}, "range_in_decades": 1.6, "H's_rate_over_D's": 1.3}, "400 °C": {"prefactor_THz": 14.0, "log10_of_the_rate_per_second": {"r²SCAN": 6.9, "HSE06": 6.3, "DD-PBE0": 6.2, "HISS": 5.6, "HSE06, relaxed": 6.3}, "range_in_decades": 1.3, "H's_rate_over_D's": 1.3}}, "notes": ["Its rates, and H's over D's (in r²SCAN), count the other saddle given too, while the barrier and the prefactor beside them are those of r²SCAN's highest alone. A height over it is from single points at both saddles, as the search left them, with spin tested only at a narrow gap. Relaxed HSE06 takes HSE06's."]}, {"hop": "the proton moves to another O", "saddles_on_the_way": 2, "H_moves_Å": [3.86], "film's_change": {"furthest_move": "O by 0.46 Å", "bonds_made": "1 In–O"}, "saddle": {"its_unstable_mode_moves_most": "H", "hydrogen": [{"nearest_O_Å": 1.126, "next_O_Å": 1.27, "between_those_O_Å": 2.38, "nearest_O's_metals": "Si at 1.68 Å (4 O), In at 2.32 Å (5 O)", "Bader_charge_e": 0.64}], "atoms_within_3.5_Å_of_the_moving_H_xyz": "H 0.00 0.00 0.00; O 0.28 -1.04 -0.33; O -0.05 1.23 0.30; Si 1.91 -0.99 0.04; In -0.56 -0.27 -2.35; O 2.22 0.00 1.34; In 0.67 1.00 2.32; Si 0.77 2.60 -0.08; O -2.37 0.00 -1.38; O 2.72 -0.55 -1.25; O -0.64 -0.53 3.08; O 2.04 2.49 -1.04; O 0.21 1.42 -3.13; Si -3.38 0.78 -0.37", "imaginary_wavenumber_cm⁻¹": 247}, "end": {"hydrogen_is": "a hydroxyl", "hydrogen": [{"nearest_O_Å": 0.992, "next_O_Å": 1.74, "between_those_O_Å": 2.73, "nearest_O's_metals": "Si at 1.72 Å (4 O), In at 2.29 Å (6 O)", "Bader_charge_e": 0.63}]}, "end_over_the_start_eV": {"r²SCAN": 0.25, "HSE06": 0.23, "DD-PBE0": 0.22, "HISS": 0.2, "HSE06, relaxed": 0.23}, "barrier_eV": {"r²SCAN": 0.86, "HSE06": 0.81, "DD-PBE0": 0.8, "HISS": 0.79, "HSE06, relaxed": 0.8}, "barrier's_range_across_methods": {"eV": 0.07, "percent_of_their_mean": 8}, "zero-point_change_eV": -0.08, "other_saddles_that_slow_it": [{"over_r²SCAN's_highest_eV": {"r²SCAN": -0.06, "HSE06": -0.04, "DD-PBE0": -0.04, "HISS": -0.07}, "imaginary_wavenumber_cm⁻¹": 63, "zero-point_change_eV": 0.0, "prefactor_THz": {"100 °C": 2.3, "250 °C": 2.3, "400 °C": 2.4}}], "rates": {"100 °C": {"prefactor_THz": 68.0, "log10_of_the_rate_per_second": {"r²SCAN": 1.5, "HSE06": 1.9, "DD-PBE0": 2.0, "HISS": 2.5, "HSE06, relaxed": 2.0}, "range_in_decades": 1.1, "H's_rate_over_D's": 1.3}, "250 °C": {"prefactor_THz": 36.0, "log10_of_the_rate_per_second": {"r²SCAN": 4.6, "HSE06": 4.9, "DD-PBE0": 5.0, "HISS": 5.3, "HSE06, relaxed": 4.9}, "range_in_decades": 0.8, "H's_rate_over_D's": 1.2}, "400 °C": {"prefactor_THz": 25.0, "log10_of_the_rate_per_second": {"r²SCAN": 6.3, "HSE06": 6.5, "DD-PBE0": 6.6, "HISS": 6.9, "HSE06, relaxed": 6.6}, "range_in_decades": 0.6, "H's_rate_over_D's": 1.2}}, "notes": ["Its rates, and H's over D's (in r²SCAN), count the other saddle given too, while the barrier and the prefactor beside them are those of r²SCAN's highest alone. A height over it is from single points at both saddles, as the search left them, with spin tested only at a narrow gap. Relaxed HSE06 takes HSE06's."]}]}, {"charge": "−1", "start": {"hydrogen_is": "H on metal", "hydrogen": [{"nearest_O_Å": 2.729, "its_metals": "Zn at 1.68 Å (3 O), In at 1.84 Å (5 O)", "Bader_charge_e": -0.43}]}, "search": "22 relaxations at neighbouring places, 24 NEBs and 22 saddles", "ionising": "It can give electrons to the conduction band, as it becomes a hydroxyl. In r²SCAN the lowest such way found has its top 1.30 eV over the start. That is only an upper bound, and has no rate, since the band lies well over its true edge at this k-point.", "hops": [{"hop": "H moves among the metals", "saddles_on_the_way": 2, "at_the_highest": "a rearrangement on the way", "H_moves_Å": [1.92], "film's_change": {"furthest_move": "O by 2.02 Å", "move_over_0.5_Å": "3 O", "bonds_broken": "3 In–O and 2 Zn–O", "bonds_made": "3 In–O and 3 Zn–O"}, "saddle": {"its_unstable_mode_moves_most": "O", "hydrogen": [{"nearest_O_Å": 2.606, "its_metals": "In at 1.81 Å (4 O), Zn at 1.82 Å (4 O)", "Bader_charge_e": -0.4}], "moving_O's_metals": "Si at 1.59 Å (4 O), In at 2.02 Å (6 O), In at 2.40 Å (6 O)", "atoms_within_3.5_Å_of_the_moving_O_xyz": "O 0.00 0.00 0.00; Si -0.47 -1.50 -0.22; In 0.50 1.90 -0.43; In -1.06 0.38 2.12; O -0.90 -1.94 1.28; O 0.46 1.90 1.82; O 0.58 -2.44 -1.04; O -1.87 -1.67 -1.08; O -2.60 0.81 0.76; O 0.36 1.48 -2.67; O 2.64 1.39 -0.76; O 2.94 -1.09 0.11; Zn -2.89 0.54 -1.20; O -1.16 3.19 -0.05", "imaginary_wavenumber_cm⁻¹": 47}, "end": {"hydrogen_is": "H on metal", "hydrogen": [{"nearest_O_Å": 2.521, "its_metals": "In at 1.83 Å (5 O), In at 2.00 Å (5 O)", "Bader_charge_e": -0.42}]}, "end_over_the_start_eV": {"r²SCAN": 0.38, "HSE06": 0.44, "DD-PBE0": 0.47, "HISS": 0.59, "HSE06, relaxed": 0.43}, "barrier_eV": {"r²SCAN": 0.57, "HSE06": 0.64, "DD-PBE0": 0.66, "HISS": 0.79, "HSE06, relaxed": 0.63}, "barrier's_range_across_methods": {"eV": 0.22, "percent_of_their_mean": 33}, "zero-point_change_eV": -0.07, "rates": {"100 °C": {"prefactor_THz": 77.0, "log10_of_the_rate_per_second": {"r²SCAN": 6.2, "HSE06": 5.2, "DD-PBE0": 4.9, "HISS": 3.3, "HSE06, relaxed": 5.3}, "range_in_decades": 2.9, "H's_rate_over_D's": 1.2}, "250 °C": {"prefactor_THz": 57.0, "log10_of_the_rate_per_second": {"r²SCAN": 8.3, "HSE06": 7.6, "DD-PBE0": 7.4, "HISS": 6.2, "HSE06, relaxed": 7.6}, "range_in_decades": 2.1, "H's_rate_over_D's": 1.1}, "400 °C": {"prefactor_THz": 50.0, "log10_of_the_rate_per_second": {"r²SCAN": 9.4, "HSE06": 8.9, "DD-PBE0": 8.7, "HISS": 7.8, "HSE06, relaxed": 9.0}, "range_in_decades": 1.6, "H's_rate_over_D's": 1.1}}}, {"hop": "H moves among the metals", "saddles_on_the_way": 1, "H_moves_Å": [2.35], "film's_change": {"furthest_move": "In by 0.87 Å", "move_over_0.5_Å": "1 In, 5 O and 1 Zn", "bonds_broken": "5 In–O and 2 Zn–O", "bonds_made": "1 In–O and 3 Zn–O"}, "saddle": {"its_unstable_mode_moves_most": "H", "hydrogen": [{"nearest_O_Å": 2.428, "its_metals": "Zn at 1.74 Å (3 O), In at 2.35 Å (4 O)", "Bader_charge_e": -0.45}], "atoms_within_3.5_Å_of_the_moving_H_xyz": "H 0.00 0.00 0.00; Zn -0.49 -1.39 0.92; In 1.50 1.64 0.75; O 1.96 -0.33 -1.39; In -1.58 -0.50 -2.03; O -1.61 -0.30 2.07; O -2.38 0.99 -0.63; O -0.52 1.33 -2.39; O 1.00 0.57 2.54; O 1.33 -1.94 1.71; Si -1.62 2.19 -1.53; O 1.67 2.56 -1.15; O -0.39 -3.31 0.20; In -0.84 1.49 2.95; Si 1.59 -0.91 2.90; O -0.40 -1.94 -2.88", "imaginary_wavenumber_cm⁻¹": 350}, "end": {"hydrogen_is": "H on metal", "hydrogen": [{"nearest_O_Å": 2.402, "its_metals": "In at 1.77 Å (4 O), In at 2.32 Å (5 O)", "Bader_charge_e": -0.43}]}, "end_over_the_start_eV": {"r²SCAN": 0.76, "HSE06": 0.61, "DD-PBE0": 0.59, "HISS": 0.54}, "barrier_eV": {"r²SCAN": 1.39, "HSE06": 1.35, "DD-PBE0": 1.35, "HISS": 1.39, "HSE06, relaxed": 1.35}, "barrier's_range_across_methods": {"eV": 0.04, "percent_of_their_mean": 3}, "zero-point_change_eV": -0.04, "rates": {"100 °C": {"prefactor_THz": 32.0, "log10_of_the_rate_per_second": {"r²SCAN": -5.2, "HSE06": -4.7, "DD-PBE0": -4.8, "HISS": -5.2, "HSE06, relaxed": -4.8}, "range_in_decades": 0.5, "H's_rate_over_D's": 1.9}, "250 °C": {"prefactor_THz": 23.0, "log10_of_the_rate_per_second": {"r²SCAN": 0.0, "HSE06": 0.4, "DD-PBE0": 0.3, "HISS": 0.0, "HSE06, relaxed": 0.3}, "range_in_decades": 0.4, "H's_rate_over_D's": 1.6}, "400 °C": {"prefactor_THz": 20.0, "log10_of_the_rate_per_second": {"r²SCAN": 2.9, "HSE06": 3.2, "DD-PBE0": 3.2, "HISS": 2.9, "HSE06, relaxed": 3.2}, "range_in_decades": 0.3, "H's_rate_over_D's": 1.5}}, "notes": ["At the end, relaxing in HSE06 led to another structure, with a move of 0.6 Å, so that has no value."]}, {"hop": "from H on metal to a hydroxyl", "saddles_on_the_way": 1, "H_moves_Å": [2.48], "film's_change": {"furthest_move": "In by 1.86 Å", "move_over_0.5_Å": "1 In, 9 O, 2 Zn and 1 Si", "bonds_broken": "3 In–O and 5 Zn–O", "bonds_made": "3 In–O and 4 Zn–O"}, "saddle": {"its_unstable_mode_moves_most": "H", "hydrogen": [{"nearest_O_Å": 1.391, "next_O_Å": 2.64, "between_those_O_Å": 3.12, "nearest_O's_metals": "Zn at 2.07 Å (4 O), In at 2.09 Å (5 O), In at 2.21 Å (6 O)", "its_metals": "Zn at 1.63 Å (2 O)", "Bader_charge_e": 0.02}], "atoms_within_3.5_Å_of_the_moving_H_xyz": "H 0.00 0.00 0.00; O 0.36 -1.34 -0.07; Zn -0.58 0.90 1.23; In -0.68 -1.51 -2.00; In -1.09 1.56 -1.81; O -2.25 -0.22 -1.35; O 2.08 0.17 1.66; Zn 2.39 -1.16 0.32; In -0.77 -2.40 1.33; O 0.16 0.29 -2.88; O -1.13 -0.68 2.61; O 2.56 1.85 -1.32", "imaginary_wavenumber_cm⁻¹": 1187}, "end": {"hydrogen_is": "a hydroxyl", "hydrogen": [{"nearest_O_Å": 0.975, "next_O_Å": 1.98, "between_those_O_Å": 2.73, "nearest_O's_metals": "In at 2.11 Å (6 O), Zn at 2.28 Å (5 O), In at 2.41 Å (6 O)", "Bader_charge_e": 0.56}], "trapped_electrons": {"of_the_highest_filled_level": "In with 4 O has 21% (and gains 0.62 e), Zn with 3 O has 19% (and gains 0.46 e)", "closest_of_those_metals": "In–Zn at 2.53 Å, against 3.83 in the perfect film"}}, "end_over_the_start_eV": {"r²SCAN": 0.51, "HSE06": 0.54, "DD-PBE0": 0.6, "HISS": 0.87, "HSE06, relaxed": 0.54}, "barrier_eV": {"r²SCAN": 1.59, "HSE06": 1.81, "DD-PBE0": 1.91, "HISS": 2.29, "HSE06, relaxed": 1.79}, "barrier's_range_across_methods": {"eV": 0.7, "percent_of_their_mean": 37}, "zero-point_change_eV": -0.18, "rates": {"100 °C": {"prefactor_THz": 240000.0, "log10_of_the_rate_per_second": {"HSE06": -7.0, "DD-PBE0": -8.4, "HISS": -13.6, "HSE06, relaxed": -6.8}, "range_in_decades": 6.7, "H's_rate_over_D's": 3.4}, "250 °C": {"prefactor_THz": 60000.0, "log10_of_the_rate_per_second": {"HSE06": -0.6, "DD-PBE0": -1.6, "HISS": -5.3, "HSE06, relaxed": -0.5}, "range_in_decades": 4.8, "H's_rate_over_D's": 2.1}, "400 °C": {"prefactor_THz": 35000.0, "log10_of_the_rate_per_second": {"HSE06": 3.0, "DD-PBE0": 2.2, "HISS": -0.6, "HSE06, relaxed": 3.1}, "range_in_decades": 3.7, "H's_rate_over_D's": 1.8}}, "notes": ["At the saddle, in r²SCAN, the highest filled level lies over the conduction edge or within 0.3 eV of it, so in a larger cell the band may take its electrons.", "Its prefactor is unusually large, as the modes are much softer at the saddle. The harmonic rate may be too high."]}]}], "note_on_the_runs": "A run of rough relaxations has up to four, with the time of all and the steps of the longest.", "run_times": ["rough r²SCAN relaxations of a search, in our DFT code, 10 runs (146 atoms): 157 to 1,315 s each on 4 vCPUs (AMD EPYC, Intel Xeon).", "rough r²SCAN bands, with their saddles and descents, in our DFT code, 45 runs (146 atoms): 137 to 6,118 s each on 4 vCPUs (AMD EPYC, Intel Xeon).", "r²SCAN saddle search and single point, in our DFT code, 7 runs (146 atoms): 148 to 538 s each on 8 vCPUs (AMD EPYC, Intel Xeon).", "single points in HSE06, DD-PBE0, HISS, with the search for lower states, in our DFT code, 9 runs (146 atoms): 420 to 1,122 s each on 16 vCPUs (AMD EPYC, Intel Xeon).", "HSE06 saddle search and single point, in our DFT code, 5 runs (146 atoms): 460 to 712 s each on 16 vCPUs (AMD EPYC, Intel Xeon).", "r²SCAN relaxation and single point, in our DFT code, 6 runs (146 atoms): 137 to 455 s each on 8 vCPUs (AMD EPYC, Intel Xeon).", "HSE06 relaxation and single point, in our DFT code, 5 runs (146 atoms): 322 to 769 s each on 16 vCPUs (AMD EPYC, Intel Xeon).", "the whole cell's rough r²SCAN force constants, by finite differences, in our DFT code, 11 runs (146 atoms): 118 to 155 s each on one H100.", "single points in HSE06, DD-PBE0, HISS, with the search for lower states, in our DFT code, 2 runs (146 atoms): 54 to 62 s each on one H100.", "HSE06 saddle search and single point, in our DFT code (146 atoms): 55 s on one H100.", "HSE06 relaxation and single point, in our DFT code (146 atoms): 39 s on one H100.", "single points in HSE06, DD-PBE0, HISS, with the search for lower states, in our DFT code (146 atoms): 1,438 s on 32 vCPUs (AMD EPYC).", "single points in r²SCAN, HSE06, DD-PBE0, HISS, with the search for lower states, in our DFT code, 6 runs (146 atoms): 37 to 48 s each on one H100."]}